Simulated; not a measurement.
{"material": "amorphous In₆₆Mg₂₉Ge₅ oxide", "nominal_atomic_percent": {"Ge": 2.1, "In": 27.73, "Mg": 12.18, "O": 57.98}, "how_its_cells_were_made": "The learned potential PET-MAD-S 1.6 cooled 6 melts of about 101 atoms (starting temperature 3200 to 3600 K) at 71 to 240 K/ps, with its pressure corrected to DFT's, to 45% of their starting temperature, and then to 300 K in a few ps. VASP, in r²SCAN+rVV10 without spin, then relaxed each glass's atoms and volume at 0 K. Springs kept the hot anions from pairing. So fast a quench leaves more disorder than a real glass has, and the composition may really crystallise or unmix.", "cells": 6, "density": {"method": "The volume that VASP's r²SCAN+rVV10 gave after the learned potential's quench.", "known_error": "It was 4% from the measured density (root mean square) in 45 oxide glasses and dense films.", "g_per_cm3": 5.91}, "thermal_conductivity": {"method": "Calculated by the harmonic theory of Allen and Feldman, in r²SCAN+rVV10 without spin, by our plane-wave PAW DFT code. That relaxed each cell's atoms again at its volume, to 0.003 eV/Å, and found its force constants by perturbation theory, at 500 eV and Γ. They were interpolated to 4×4×4 wavevectors, with the long-ranged forces of the Born charges. A mode's diffusivity sums its couplings to the others by the heat flux, and we gave that sum's delta function a Gaussian's standard deviation of 1.1 meV, which is four spacings of the lower half of the modes. The modes have Bose–Einstein statistics, and the structure is frozen at every temperature. Anharmonicity, the long free paths of sound waves, any electrons' heat and a film's interfaces are left out.", "known_error": "It usually reads low, and it failed its check on films. For about 55 bulk oxide glasses at room temperature, it gave a median 0.8 of the measured value, and 0.65 to 1.1 for eight in ten. About a quarter of those were measured as diffusivities, which we multiplied by our own heat capacities. For 19 oxide and nitride films the median was 0.8 too, but that range was 0.5 to 1.6, and it predicted the changes between one laboratory's films no better than assuming none. In–Zn and In–Ga–Zn oxides read 0.45 to 0.75, and no oxide of Hf or Zr could be checked. Other temperatures are nearly unchecked, and the cold values can be much lower still, as Si₃N₄'s was at 100 K.", "numerical_tests": "In tests on three to fourteen oxide cells each, other k-points, a higher cutoff or HSE06 moved the value at 300 K by under 2%. Twice the atoms moved Al₂O₃'s by 2%, and SiO₂'s by −1 ± 8%. VASP's force constants, with our own sum, agreed within 3% in two cells.", "cautions": ["Some of these results are doubtful; see the notes after them."], "at_300_k_w_per_m_k": 0.784, "its_standard_error_over_the_cells": 0.01, "by_cell_at_300_k_w_per_m_k": {"1": 0.8, "2": 0.769, "3": 0.82, "4": 0.768, "5": 0.752, "6": 0.792}, "thermal_diffusivity_at_300_k_mm2_per_s": 0.311, "by_temperature_w_per_m_k": {"100 K": 0.417, "150 K": 0.562, "200 K": 0.665, "250 K": 0.735, "300 K": 0.784, "400 K": 0.841, "500 K": 0.872, "600 K": 0.89}, "notes_on_the_results": {"cautions": ["In cell 3, the Bragg reflections are near or over our limit for a glass, so there may be some crystalline order."]}}, "minimum_thermal_conductivity": {"method": "Cahill and Pohl's formula, for comparison, with the speeds of sound from Voigt's averages of VASP's r²SCAN+rVV10 elastic constants. For those a learned potential proposed how the ions follow a strain.", "known_error": "For about 75 oxides and nitrides, the value at 300 K was a median 1.0 times the measured one, and 0.7 to 1.6 for eight in ten. Such cells' Young's moduli average about a fifth under the measured ones, so the speeds are probably a tenth low.", "longitudinal_and_transverse_speeds_km_per_s": [5.19, 2.63], "at_300_k_w_per_m_k": 0.94, "at_high_temperature_w_per_m_k": 1.1}, "thermodynamics": {"method": "Our harmonic sums over the same r²SCAN+rVV10 modes of our DFT code, at constant volume.", "known_error": "They weren't checked against measurements. They leave out anharmonicity, expansion, the glass transition and the configurational entropy.", "heat_capacity_j_per_g_k": {"100 K": 0.179, "150 K": 0.27, "200 K": 0.34, "250 K": 0.39, "300 K": 0.426, "400 K": 0.471, "500 K": 0.495, "600 K": 0.51}, "vibrational_entropy_at_300_k_j_per_k_and_mole_of_atoms": 20.8, "zero_point_energy_mev_per_atom": 63.6}, "vibrations": {"method": "Our sums over the same harmonic r²SCAN+rVV10 modes and Allen–Feldman diffusivities of our DFT code, with the cells pooled. A participation ratio is 1 where all atoms share a mode's energy equally.", "known_error": "They weren't checked against measurements. In four cells of various glasses, VASP's wavenumbers agreed within about 5 cm⁻¹ (root mean square). So small a cell describes the lowest band poorly, and overstates a localised mode's participation ratio.", "columns": ["per cent of the modes", "their mean diffusivity in mm²/s", "per cent of the conductivity at 300 K", "their mean participation ratio at Γ", "per cent of the infrared intensity at Γ, by the Born charges of every cell"], "by_wavenumber_per_cm": {"0 to 50": [1.6, 0.962, 6.3, 0.18, 0.2], "50 to 100": [8.2, 0.49, 16.4, 0.25, 1.3], "100 to 150": [10.7, 0.403, 17.3, 0.27, 2.0], "150 to 200": [9.0, 0.35, 12.3, 0.34, 3.4], "200 to 250": [7.8, 0.263, 7.7, 0.36, 5.2], "250 to 300": [7.8, 0.234, 6.6, 0.34, 9.3], "300 to 350": [8.4, 0.236, 6.7, 0.33, 10.8], "350 to 400": [8.1, 0.255, 6.5, 0.34, 12.8], "400 to 450": [7.4, 0.263, 5.8, 0.32, 16.6], "450 to 500": [7.2, 0.258, 5.1, 0.3, 14.6], "500 to 550": [6.7, 0.232, 3.9, 0.28, 8.2], "550 to 600": [6.0, 0.21, 2.9, 0.23, 5.6], "600 to 650": [5.2, 0.178, 1.9, 0.17, 4.1], "650 to 700": [3.1, 0.107, 0.6, 0.1, 2.2], "700 to 750": [1.2, 0.047, 0.1, 0.04, 1.7], "750 to 800": [1.0, 0.044, 0.1, 0.03, 1.4], "800 to 850": [0.2, 0.022, 0.0, 0.02, 0.3], "850 to 900": [0.2, 0.005, 0.0, 0.01, 0.3]}}, "dielectric_response": {"method": "Perturbation theory in r²SCAN+rVV10 by our DFT code, on a shifted 2×2×2 mesh, with the ions' part from the harmonic modes at Γ. One soft mode can dominate that part in a cell, so these are medians over every cell.", "known_error": "These weren't themselves checked against measurements. In 356 oxide cells both constants were a median 2% above those of a method in VASP, whose static constant erred by about 25% against measured oxides. That one was 1.6 to 1.8 times too high for five of nine films with much La or Zr, and only 0.4 to 0.6 of the four highest measured constants, those of Nb₂O₅, SrTa₂O₆, LaLuO₃ and a bismuth borate.", "electronic_dielectric_constant": 4.04, "static_dielectric_constant": 14.1, "mean_born_charges_e": {"Ge": 3.33, "In": 3.17, "Mg": 2.06, "O": -2.07}}, "notes_on_the_results": {"remarks": ["1 of the 6 melts showed Bragg peaks at first, and ended amorphous only when cooled again, faster."]}, "run_times": ["r²SCAN+rVV10 relaxation, perturbation theory with a field and Allen–Feldman sums in our DFT code, 6 runs (100 to 102 atoms): 531 to 657 s each on 16 vCPUs (AMD EPYC)."]}